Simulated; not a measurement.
{"formula": "Co2CrS4", "space_group": "Imma", "property": "band gap and magnetic moments under pressure", "method": {"name": "r²SCAN, from cells of slightly less and more volume with the shape and atoms relaxed, at 0 K", "program": "dft", "known_error": "In our tests of r²SCAN on nine mostly stiff crystals without moments, the gap's dE/d ln V was on average 1.0 eV from the measured one and its dE/dP 7 meV per GPa, though a soft crystal's error per GPa can be many times that, and those tests say nothing of a magnet's slopes."}, "notes": ["The remaining notes are on the crystal's structure and ground state.", "r²SCAN's large moments can open a gap in a chalcogenide or pnictide of Fe, Co or Ni that is really a metal, as FeSe is, though a real gap may also be over twice as wide.", "r²SCAN can choose the wrong magnetic order, or give one to a crystal that really has none."], "values": {"gap_slope_with_pressure_meV_per_GPa": -37.4, "gap_slope_with_log_volume_eV": 3.69, "least_direct_gap_slope_with_log_volume_eV": 3.46, "log_moment_slope_with_log_volume": 0.56, "hydrostatic_bulk_modulus_GPa": 98.6}, "structure": {"cell": {"a": 6.831, "b": 6.86, "c": 9.707}, "sites": [["Co", "4a", 0, 0, 0], ["Co", "4e", 0, 0.25, 0.6251], ["Cr", "4c", 0.25, 0.25, 0.25], ["S", "8h", 0, 0.0123, 0.2355], ["S", "8i", 0.2231, 0.25, 1.0045]], "relaxed_in": "r²SCAN", "starting_structure": "a calculated one from the Alexandria database"}, "ground_state": {"method": "r²SCAN", "program": "dft", "energy_above_hull_meV_per_atom": 35, "band_gap_eV": 0.31, "magnetic_order": "antiferromagnetic"}, "notes_on_the_results": {"notes": ["With 1% less and more volume (steps of 0.01 in ln V), and the shape and atoms relaxed, in the same magnetic order, the pressure changes by +1.00 and −0.97 GPa, which is a bulk modulus of 98.6 GPa. Each 1% of volume changes a by 0.35%, b by 0.31% and c by 0.34%.", "The r²SCAN gap changes by −38 meV when squeezed and by +36 meV when stretched, so dE/d ln V is 3.69 eV and dE/dP is −37.4 meV per GPa.", "The least direct gap changes by −35 meV when squeezed and by +34 meV when stretched, so its dE/d ln V is 3.46 eV and its dE/dP is −35.1 meV per GPa.", "The integral of the spin density's size, which is 0.83 μB per atom, changes by −0.57% when squeezed and by +0.55% when stretched, so d ln m/d ln V is 0.56."]}, "run_times": {"this_property": ["r²SCAN relaxation in a fixed cell, 6 runs (28 atoms, 96 k-points, spin-polarised): from 29 s (1 step) to 73 s (4 steps) on 16 vCPUs (AMD EPYC), summing to 4.8 min.", "r²SCAN single point with band energies, 3 runs (28 atoms, 96 k-points, bands at 35 k-points, spin-polarised): 32 to 51 s each on 16 vCPUs (AMD EPYC), summing to 2.1 min.", "Together these used 1.8 vCPU-hours."]}}